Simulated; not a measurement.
{"material": "amorphous SiO₂/largely crystalline HfO₂ with an oxide layer of 75% Mo and 25% Sc", "family": "dipole layers between amorphous silica and largely crystalline hafnia", "design": {"dopant": "Sc", "codopant": "Mo", "share": 75}, "added_cations_1e14_per_cm2": {"Mo": 5.44, "Sc": 1.81}, "method": "Learned potentials made this structure. NEP89 quenched the two films, and PET-MAD relaxed them, and then, with every mass set to 25 u, melted the middle of the stack at 5000 K, held it at 3200 K for 4.5 ps, cooled it to 1400 K in 9 ps and then to 100 K, and relaxed it. r²SCAN at 500 eV (PAW, Γ point, dipole correction) then relaxed it for up to 12 steps, towards 0.12 eV/Å. Atoms tagged 0 stayed where the potentials put them, and those tagged 2 moved as one body. The undoped stacks' and crystalline oxides' values were calculated beforehand in the DFT code, with the same PAW files. A threshold shift is the vacuum step of a blank, which is the same stack with a layer of HfO₂, less this stack's.", "check_against_measurements": "This method missed its check: for six elements, differences between mean shifts were 0.32 V off, where 0.25 was allowed and predicting no change gives 0.44. That supports a large change's direction, and not its size. The other quantities are unchecked. No measured shift was compared for Mo. Measured with Sc alone, in other stacks: −0.05 V for a whole film of its oxide, with fixed charge taken out (Adachi et al., ECS Transactions 11(4), 157, 2007).", "limits": "There is no silicon channel, gate metal or fixed charge, and the layer was put at the interface by hand. The potentials have no explicit long-range electrostatics. PET-MAD's energies favour large dipoles more than r²SCAN's do, so it probably exaggerates differences between layers. The slab's free faces can set its gap. The melt's height is fixed by an assumed volume for each oxide, which the added thickness mostly repeats.", "note": "This is one small glass. Its step scatters from glass to glass by 0.6 to 1.2 V, depending on the layer, so only the mean of many is a prediction. A state's shares are as the DFT code divides it among the atoms, and another division would give other shares.", "zero_of_the_shifts": "The blank only adds HfO₂ to HfO₂, which should shift nothing, yet its vacuum step lies 0.26 ± 0.05 V from that of the stack with no layer, for an unknown cause. So the zero of these shifts is unsure by about that much, and those from the blank were mostly more negative than the measured ones. This layer's mean shift is negative from the blank and positive from the stack with no layer, so the calculation doesn't show which way it moves a threshold.", "threshold_shift_of_all_cells_V": {"mean": -0.142, "standard_error": 0.07, "cells": 127, "mean_from_the_stack_with_no_layer": 0.121}, "r2SCAN": {"vacuum_step_hafnia_less_silica_eV": -1.477, "slab_gap_eV": 2.651, "highest_filled_state_shares": {"O": 0.95, "Si": 0.0, "Hf": 0.05, "Mo": 0.0, "Sc": 0.0}, "lowest_empty_state_shares": {"O": 0.38, "Si": 0.01, "Hf": 0.02, "Mo": 0.55, "Sc": 0.05}, "threshold_shift_V": 0.729, "largest_force_left_eV_per_angstrom": 0.034, "dopants": {"Mo": {"effective_coordination_number": 3.96, "oxygen_bond_angstrom": 1.783, "share_of_its_oxygens_on_Si": 0.12, "share_of_its_oxygens_on_Hf": 0.42}, "Sc": {"effective_coordination_number": 4.31, "oxygen_bond_angstrom": 2.026, "share_of_its_oxygens_on_Si": 0.11, "share_of_its_oxygens_on_Hf": 0.33}}, "Si_O_Si_bridges": 46, "oxygens_on_one_Si": 4, "O_O_bonds": 0}, "structure_from_the_learned_potentials": {"cell_angstrom": [10.5, 10.5, 30.0], "elements": "O Si Si O Si Si O O O O O O O O Si Si O Si O O Si O Si O O O O O O O O O Si Si Si Si O Si O O O O O O O O O Si Si Si O O Si O Si Si Si O O Si O Si O O O O O O O O Si O O O O Hf O Hf Hf O O Hf O O Hf O O O O O O O O O Hf O O O O Hf Hf O Hf Hf Hf O O Hf O Hf O O Hf Hf Hf O Hf O Hf Hf O Hf O O O O O O O O O O O O Hf O O Hf O O Hf Hf O O O Mo Sc O Mo O O O O O O O O Mo O Mo O O O O Mo O O O Sc Mo O O O", "tags": "00111101010010011110101010000111100000111001111110000100010111100000100121211221211121122222111212121221122221222221121211111112212111122221121211111111111111111111111111111", "positions_angstrom": [[3.792, 8.636, 7.59], [7.759, 6.128, 5.857], [9.859, 1.132, 9.412], [4.641, 7.896, 14.278], [0.304, 8.618, 8.945], [3.073, 8.894, 10.379], [2.529, 9.743, 5.661], [4.068, 5.248, 9.787], [0.84, 8.974, 7.464], [9.774, 7.352, 8.942], [9.82, 1.981, 7.992], [0.315, 0.647, 5.972], [1.648, 8.313, 9.844], [5.934, 2.507, 5.566], [5.158, 8.145, 8.331], [6.711, 9.998, 11.454], [8.021, 3.389, 11.776], [3.174, 1.194, 9.007], [2.405, 1.752, 12.252], [5.305, 6.587, 7.949], [0.842, 2.264, 11.966], [7.894, 6.068, 7.468], [4.857, 5.212, 11.202], [7.062, 10.428, 5.52], [6.204, 2.432, 10.046], [6.581, 5.103, 5.408], [7.075, 1.338, 7.718], [5.059, 8.904, 5.283], [7.426, 7.683, 5.448], [4.526, 8.236, 9.844], [9.328, 7.71, 14.066], [6.263, 10.33, 9.906], [7.994, 4.914, 11.178], [0.003, 4.905, 5.996], [1.467, 10.311, 6.745], [2.9, 5.617, 5.79], [6.392, 8.9, 7.588], [5.436, 4.038, 5.874], [4.213, 3.879, 11.891], [4.613, 6.466, 12.173], [8.452, 1.348, 10.149], [0.161, 3.307, 5.842], [8.515, 2.015, 5.67], [6.434, 5.229, 10.906], [3.174, 8.611, 11.983], [0.404, 1.677, 10.511], [3.027, 2.587, 9.818], [7.394, 2.09, 11.101], [6.074, 1.204, 8.972], [7.073, 1.446, 6.1], [10.377, 5.223, 7.594], [4.625, 1.343, 8.298], [3.629, 8.592, 5.954], [8.757, 5.02, 9.752], [6.535, 8.962, 5.949], [9.963, 1.967, 6.372], [4.356, 5.309, 8.213], [1.423, 3.797, 11.607], [9.2, 5.596, 5.274], [2.908, 3.068, 11.376], [3.152, 10.468, 10.054], [4.521, 8.006, 12.636], [10.053, 10.018, 9.331], [1.372, 5.433, 5.322], [4.016, 4.548, 5.203], [2.956, 5.472, 7.415], [5.168, 4.098, 7.489], [2.117, 0.875, 7.819], [6.818, 6.114, 14.622], [3.246, 7.139, 5.382], [9.157, 5.873, 8.447], [6.861, 0.974, 12.16], [4.233, 7.444, 24.797], [9.442, 4.644, 19.54], [0.736, 10.259, 24.752], [2.894, 1.142, 20.955], [5.553, 0.438, 18.057], [0.735, 3.639, 23.262], [4.236, 8.89, 23.275], [9.347, 7.706, 19.441], [5.987, 5.054, 22.781], [9.474, 2.853, 20.395], [7.766, 9.256, 21.204], [6.535, 2.993, 18.46], [4.234, 3.638, 23.265], [2.239, 2.398, 19.592], [1.167, 6.31, 20.61], [5.987, 10.304, 22.791], [0.734, 5.004, 24.738], [7.733, 10.258, 24.752], [7.737, 5.005, 24.738], [2.485, 5.052, 22.782], [9.32, 7.951, 16.81], [0.393, 9.432, 12.479], [7.59, 1.3, 18.011], [7.732, 2.2, 24.793], [4.845, 1.128, 20.629], [7.732, 7.445, 24.796], [0.948, 3.311, 17.561], [5.984, 6.3, 24.368], [2.475, 4.722, 20.518], [4.233, 2.198, 24.796], [0.735, 8.892, 23.278], [5.765, 6.669, 20.887], [6.002, 2.93, 20.429], [2.486, 2.524, 22.98], [9.485, 7.778, 22.986], [7.735, 8.891, 23.276], [9.484, 10.304, 22.796], [7.74, 7.772, 18.099], [5.984, 7.777, 22.985], [2.484, 10.305, 22.793], [9.484, 6.299, 24.368], [9.483, 1.057, 24.377], [2.484, 6.3, 24.368], [3.685, 6.392, 20.717], [6.122, 9.982, 20.281], [0.735, 2.2, 24.792], [9.582, 6.12, 20.753], [5.984, 1.053, 24.374], [2.447, 4.533, 15.561], [0.968, 1.318, 18.403], [2.588, 0.801, 17.228], [0.066, 1.019, 20.397], [0.645, 8.817, 21.185], [4.428, 8.824, 21.159], [7.742, 3.519, 21.23], [9.484, 2.525, 22.982], [4.239, 10.256, 24.749], [6.444, 8.463, 16.428], [4.236, 5.004, 24.738], [7.685, 6.467, 21.198], [4.531, 2.943, 16.883], [7.909, 9.844, 18.644], [2.446, 8.08, 20.414], [9.485, 5.052, 22.78], [5.983, 2.525, 22.981], [7.733, 3.64, 23.263], [2.485, 7.778, 22.985], [0.708, 3.684, 21.208], [9.56, 9.711, 20.296], [2.484, 1.055, 24.375], [7.355, 1.258, 20.156], [0.735, 7.445, 24.796], [5.726, 4.971, 19.776], [9.359, 9.222, 13.12], [5.517, 4.717, 17.834], [9.308, 3.824, 14.89], [4.308, 1.189, 16.88], [6.925, 6.08, 17.33], [8.671, 5.775, 12.33], [0.145, 9.856, 18.317], [3.063, 4.888, 18.477], [0.186, 1.546, 15.962], [9.412, 2.025, 18.47], [8.175, 9.267, 11.66], [4.082, 3.517, 21.195], [9.438, 2.022, 14.92], [5.728, 9.009, 12.237], [1.816, 4.771, 17.107], [7.996, 1.666, 15.978], [6.126, 8.018, 19.407], [4.522, 6.189, 16.506], [2.49, 10.164, 19.839], [5.694, 7.104, 15.598], [8.983, 0.082, 14.186], [0.7, 6.183, 17.041], [1.291, 8.812, 15.943], [8.773, 5.766, 14.22], [0.56, 8.247, 17.336], [10.28, 2.044, 13.145], [4.688, 0.61, 15.344], [1.983, 7.888, 18.495]]}, "structure_after_r2SCAN": {"cell_angstrom": [10.5, 10.5, 30.0], "elements": "O Si Si O Si Si O O O O O O O O Si Si O Si O O Si O Si O O O O O O O O O Si Si Si Si O Si O O O O O O O O O Si Si Si O O Si O Si Si Si O O Si O Si O O O O O O O O Si O O O O Hf O Hf Hf O O Hf O O Hf O O O O O O O O O Hf O O O O Hf Hf O Hf Hf Hf O O Hf O Hf O O Hf Hf Hf O Hf O Hf Hf O Hf O O O O O O O O O O O O Hf O O Hf O O Hf Hf O O O Mo Sc O Mo O O O O O O O O Mo O Mo O O O O Mo O O O Sc Mo O O O", "tags": "00111101010010011110101010000111100000111001111110000100010111100000100121211221211121122222111212121221122221222221121211111112212111122221121211111111111111111111111111111", "positions_angstrom": [[3.792, 8.636, 7.59], [7.759, 6.128, 5.857], [9.873, 1.16, 9.415], [4.64, 8.182, 14.196], [0.281, 8.636, 8.94], [3.057, 8.941, 10.354], [2.529, 9.743, 5.661], [4.048, 5.3, 9.788], [0.84, 8.974, 7.464], [9.76, 7.363, 8.939], [9.82, 1.981, 7.992], [0.315, 0.647, 5.972], [1.623, 8.354, 9.848], [5.934, 2.507, 5.566], [5.158, 8.145, 8.331], [6.761, 10.083, 11.434], [7.919, 3.511, 11.813], [3.173, 1.226, 8.998], [2.427, 1.877, 12.23], [5.305, 6.587, 7.949], [0.889, 2.377, 11.854], [7.894, 6.068, 7.468], [4.856, 5.31, 11.195], [7.062, 10.428, 5.52], [6.23, 2.495, 10.004], [6.581, 5.103, 5.408], [7.075, 1.338, 7.718], [5.059, 8.904, 5.283], [7.426, 7.683, 5.448], [4.513, 8.275, 9.833], [9.694, 7.958, 13.862], [6.322, 10.388, 9.884], [7.966, 5.014, 11.164], [0.003, 4.905, 5.996], [1.467, 10.311, 6.745], [2.9, 5.617, 5.79], [6.392, 8.9, 7.588], [5.436, 4.038, 5.874], [4.265, 3.949, 11.879], [4.593, 6.547, 12.183], [8.52, 1.466, 10.222], [0.161, 3.307, 5.842], [8.515, 2.015, 5.67], [6.424, 5.376, 10.858], [3.171, 8.698, 11.955], [0.495, 1.71, 10.427], [3.09, 2.636, 9.784], [7.388, 2.186, 11.102], [6.074, 1.246, 8.964], [7.073, 1.446, 6.1], [10.377, 5.223, 7.594], [4.625, 1.343, 8.298], [3.629, 8.592, 5.954], [8.752, 5.015, 9.744], [6.535, 8.962, 5.949], [9.963, 1.967, 6.372], [4.356, 5.309, 8.213], [1.478, 3.895, 11.469], [9.2, 5.596, 5.274], [2.964, 3.16, 11.328], [3.143, 10.515, 10.054], [4.536, 8.112, 12.573], [10.02, 10.04, 9.322], [1.372, 5.433, 5.322], [4.016, 4.548, 5.203], [2.956, 5.472, 7.415], [5.168, 4.098, 7.489], [2.117, 0.875, 7.819], [6.971, 6.628, 14.493], [3.246, 7.139, 5.382], [9.157, 5.873, 8.447], [6.839, 1.06, 12.143], [4.215, 8.088, 24.534], [9.44, 5.29, 19.282], [0.717, 10.902, 24.489], [2.846, 1.793, 20.684], [5.548, 1.04, 17.814], [0.717, 4.283, 22.999], [4.217, 9.534, 23.012], [9.348, 8.332, 19.195], [5.969, 5.698, 22.518], [9.468, 3.495, 20.118], [7.744, 9.888, 20.947], [6.557, 3.59, 18.23], [4.216, 4.282, 23.001], [2.204, 3.015, 19.293], [1.152, 6.952, 20.38], [5.969, 10.947, 22.528], [0.716, 5.648, 24.474], [7.714, 10.902, 24.488], [7.719, 5.649, 24.474], [2.467, 5.696, 22.518], [9.303, 8.582, 16.555], [0.495, 9.931, 12.315], [7.582, 1.896, 17.772], [7.714, 2.844, 24.53], [4.802, 1.753, 20.373], [7.714, 8.089, 24.533], [0.944, 3.91, 17.204], [5.966, 6.944, 24.104], [2.458, 5.363, 20.254], [4.214, 2.842, 24.532], [0.717, 9.536, 23.014], [5.753, 7.286, 20.634], [5.985, 3.534, 20.198], [2.467, 3.168, 22.717], [9.467, 8.421, 22.722], [7.716, 9.535, 23.013], [9.465, 10.948, 22.532], [7.742, 8.411, 17.866], [5.966, 8.421, 22.721], [2.466, 10.949, 22.53], [9.466, 6.943, 24.104], [9.465, 1.701, 24.113], [2.466, 6.944, 24.104], [3.669, 7.028, 20.447], [6.082, 10.604, 20.031], [0.716, 2.844, 24.529], [9.574, 6.758, 20.508], [5.966, 1.697, 24.111], [2.498, 5.18, 15.29], [0.949, 1.933, 18.094], [2.597, 1.382, 16.976], [0.044, 1.653, 20.117], [0.623, 9.455, 20.925], [4.416, 9.457, 20.9], [7.736, 4.129, 20.968], [9.465, 3.169, 22.719], [4.22, 10.9, 24.486], [6.451, 9.026, 16.234], [4.217, 5.648, 24.474], [7.674, 7.101, 20.945], [4.525, 3.547, 16.675], [7.931, 10.461, 18.396], [2.421, 8.709, 20.147], [9.467, 5.696, 22.517], [5.964, 3.169, 22.718], [7.715, 4.283, 23.0], [2.467, 8.422, 22.722], [0.701, 4.312, 20.945], [9.54, 10.343, 20.037], [2.466, 1.699, 24.112], [7.315, 1.859, 19.909], [0.716, 8.088, 24.533], [5.712, 5.571, 19.549], [9.531, 9.53, 13.033], [5.534, 5.278, 17.616], [9.384, 4.168, 14.719], [4.308, 1.791, 16.627], [6.981, 6.667, 17.125], [8.665, 5.94, 12.248], [0.141, 10.468, 18.049], [2.972, 5.513, 18.23], [0.179, 1.94, 15.838], [9.384, 2.662, 18.204], [8.253, 9.425, 11.67], [4.047, 4.14, 20.932], [9.454, 2.376, 14.744], [5.792, 9.027, 12.122], [1.795, 5.397, 16.808], [7.949, 2.081, 15.714], [6.114, 8.633, 19.156], [4.577, 6.668, 16.382], [2.466, 10.788, 19.598], [5.809, 7.553, 15.498], [9.09, 0.319, 14.154], [0.666, 6.802, 16.692], [1.281, 9.436, 15.68], [8.897, 6.132, 14.109], [0.544, 8.868, 17.067], [10.257, 2.289, 12.986], [4.704, 1.254, 15.082], [1.957, 8.484, 18.232]]}, "run_times": ["melt and quench of 2 cells with the learned potential PET-MAD, 64 runs (173 atoms): 3,276 to 6,754 s each on 4 vCPUs (AMD EPYC).", "r²SCAN relaxation, 128 runs (173 atoms): 110 to 1,056 s each on 16 vCPUs (AMD EPYC, Intel Xeon).", "HSE06 single point, 4 runs (173 atoms): 512 to 878 s each on 16 vCPUs (AMD EPYC, Intel Xeon)."]}